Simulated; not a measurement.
{"formula": "Au2B2Se3S", "space_group": "C2", "property": "Pockels effect", "method": {"name": "r²SCAN perturbation theory for χ⁽²⁾, the Raman tensors, the Born charges and the vibrations at Γ, in a clamped cell at 0 K and at low optical frequency", "program": "The DFT code, with our own scripts for combining those by Veithen, Gonze and Ghosez's formula", "known_error": "In our tests of χ⁽²⁾, from which the electrons' part follows, on CdTe, ZnGeP₂, GaAs and ZnO, whose gaps in r²SCAN are under 1.5 eV, the largest entries were 1.2, 1.2, 1.35 and 3.2 times those measured with infrared light (ZnO's by Zu et al., arXiv:2304.14532), and a smaller entry was far rougher."}, "notes": ["The electrons' response keeps r²SCAN's own gap, which is about 1.3 eV on its k-mesh, though a mesh can miss the band edges. The electrons' part of r doesn't rest on the vibrations, and is given for its own best directions.", "Here x lies along a, and z is normal to a and b.", "The values leave out spin–orbit coupling.", "The remaining notes are on the crystal's structure and ground state.", "The gap in r²SCAN is typically 20 to 30% too narrow, by our tests."], "caution": "The crystal's structure or ground state is in some doubt; see the notes after the results.", "structure": {"cell": {"a": 10.797, "b": 5.687, "c": 5.507, "beta": 120.98}, "sites": [["Au", "4c", 0.1133, 0, 0.7947], ["B", "4c", 0.1219, 0.5025, 0.3771], ["Se", "2a", 0, 0.69, 0], ["Se", "4c", 0.2313, 0.2325, 0.3024], ["S", "2b", 0, 0.3539, 0.5]], "relaxed_in": "r²SCAN", "starting_structure": "a guess, made by putting other elements into a structure that a learned potential had relaxed, and scaling its cell"}, "values": {"largest_r_pm_per_V": null, "largest_n3r_pm_per_V": null, "largest_n3r_over_the_permittivity_along_the_field_pm_per_V": null, "largest_electrons_part_pm_per_V": 2.67, "refractive_indices_for_light_polarised": {"at θ = 53° from z and φ = 0° from x": 3.074, "at θ = 37° from z and φ = 180° from x": 3.279, "along b": 3.303}}, "ground_state": {"method": "r²SCAN", "program": "dft", "energy_above_hull_meV_per_atom": 235, "magnetic_order": "none"}, "notes_on_the_results": {"notes": ["No r is given. A vibration at Γ is imaginary, at 24i cm⁻¹, so in r²SCAN the crystal would distort, unless zero-point motion or heat holds it. The ions' response is given only at a minimum. That vibration's kinetic energy is 69% Au and 28% Se. Moving the atoms along the vibration at 24i cm⁻¹ would lower the space group to P1.", "The remaining notes are on the crystal's structure and ground state.", "The crystal's relaxation moved far from the starting structure."]}, "run_times": {"this_property": ["r²SCAN DFPT Raman tensors and χ⁽²⁾ with their ground state (8 atoms, 4×4×4 k-mesh, 576-point k-mesh for the density and further k-points of its own for the field's response): 5.2 min on 16 vCPUs (AMD EPYC).", "r²SCAN DFPT Γ-point phonons, permittivity and Born charges with their ground state (8 atoms, 144 k-points, further k-points of its own for the field's response): 54 s on 16 vCPUs (AMD EPYC).", "r²SCAN DFPT Γ-point phonons with their ground state (8 atoms, 600 k-points): 53 s on 16 vCPUs (AMD EPYC).", "Together these used 1.9 vCPU-hours."]}}